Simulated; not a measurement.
{"formula": "BaLaAuS3", "space_group": "Pnma", "property": "Bader charges", "method": {"name": "r²SCAN+rVV10, with Bader's analysis of the density", "program": "our DFT code", "known_error": "In our tests on over 100 crystals, our DFT code's and VASP's mean charges of an element differed by 0.01 e in the median, and by about 0.3 e at most, in perchlorates, where our DFT code's match a calculation with all the electrons."}, "notes": ["Sites are numbered by element in the order of the structure's list, and are given only where an element's atoms differ by 0.05 e or more.", "A Bader charge is not an oxidation state: in a salt it's usually smaller, and in an alloy it also counts how the atoms share the space.", "Our own script averages the atoms' charges, and gives any maximum of the density on a bond between two like atoms of a non-metal or metalloid to those atoms.", "The values leave out spin–orbit coupling.", "The remaining notes are on the crystal's structure and ground state.", "The gap in r²SCAN+rVV10 is typically 20 to 30% too narrow, by our tests."], "structure": {"cell": {"a": 10.695, "b": 4.205, "c": 13.652}, "sites": [["Ba", "4c", 0.2409, 0.25, 0.003], ["La", "4c", 0.4952, 0.25, 0.7537], ["Au", "4c", 0.2544, 0.25, 0.284], ["S", "4c", 0.0679, 0.25, 0.393], ["S", "4c", 0.247, 0.25, 0.6713], ["S", "4c", 0.4457, 0.25, 0.3885]], "relaxed_in": "r²SCAN+rVV10", "starting_structure": "a calculated one from the Open Quantum Materials Database"}, "values": {"mean_charges_e": {"Ba": 1.5, "La": 1.88, "Au": -0.09, "S": -1.1}, "charges_of_unlike_sites_e": {"S1": -1.11, "S2": -1.05, "S3": -1.13}, "mean_basin_volumes_Å3": {"Ba": 26.3, "La": 20.3, "Au": 22.7, "S": 28.1}}, "ground_state": {"method": "r²SCAN+rVV10", "program": "our DFT code", "energy_above_hull_meV_per_atom": 27, "magnetic_order": "none"}, "run_times": {"this_property": ["Our DFT code, r²SCAN+rVV10 single point with Bader charges (24 atoms, 72 k-points): 13 s on 16 vCPUs (AMD EPYC)."]}}